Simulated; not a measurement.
{"formula": "Zr6AuC4", "space_group": "Cmcm", "property": "plasma frequency and Fermi velocity", "method": {"name": "r²SCAN", "program": "The DFT code and BoltzTraP2 26.3.1", "known_error": "In our tests on 28 metals, its plasma frequencies missed the measured ones by 13% in the median and were mostly too high, most of all in the magnets Fe and FeSn, at 1.7 and 2.6 times the measured."}, "notes": ["BoltzTraP2 interpolated the bands from 840 irreducible k-points. The sums over the Fermi surface are at 300 K, without spin–orbit coupling. The plasma frequency is Drude's, unscreened. All electrons are taken to have one mean free path λ, which isn't calculated. Correlations that make electrons heavier are left out."], "structure": {"cell": {"a": 3.385, "b": 11.262, "c": 17.792}, "sites": [["Zr", "4a", 0, 0, 0], ["Zr", "4c", 0, 0.1477, 0.25], ["Zr", "8f", 0, 0.2755, 0.5772], ["Zr", "8f", 0, 0.4619, 0.149], ["Au", "4c", 0, 0.8374, 0.25], ["C", "8f", 0, 0.0894, 0.1217], ["C", "8f", 0, 0.3609, 0.0395]], "relaxed_in": "r²SCAN", "starting_structure": "a calculated one from the Alexandria database"}, "values": {"plasma_frequency_eV": 2.64, "rms_fermi_velocity_1e5_m_per_s": 3.3, "resistivity_times_mean_free_path_1e-16_ohm_m2": 25.3, "lowest_plasma_frequency_eV": 1.59, "highest_plasma_frequency_eV": 3.31, "resistivity_times_mean_free_path_along_best_axis_1e-16_ohm_m2": 16.7, "resistivity_times_mean_free_path_along_worst_axis_1e-16_ohm_m2": 57.4}, "ground_state": {"method": "r²SCAN", "program": "dft", "energy_above_hull_meV_per_atom": 0, "magnetic_order": "none"}, "notes_on_the_results": {"notes": ["The plasma frequency is 3.31 eV along a, 2.73 along b and 1.59 along c, with a root mean square of 2.64. On their own k-mesh, these sums have 0.38 states per eV and atom at the Fermi level.", "The resistivity times λ is 16.7 × 10⁻¹⁶ Ω m² along a, 24.3 along b and 57.4 along c, with a harmonic mean of 25.3."]}, "run_times": {"this_property": ["r²SCAN single point with band energies, 7 runs (22 atoms, 160 k-points): from 14 s (bands at 54 k-points) to 88 s (bands at 840 k-points) on 16 vCPUs, summing to 6.2 min.", "BoltzTraP2, band interpolation and Boltzmann transport, 4 runs (22 atoms, 8 bands): from 3 s (54 irreducible k-points) to 6 s (840 irreducible k-points) on 4 vCPUs (Intel Xeon), summing to 15 s.", "Together these used 1.7 vCPU-hours."]}}